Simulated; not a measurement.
{"formula": "SmIr2Si2", "space_group": "I4/mmm", "property": "plasma frequency and Fermi velocity", "method": {"name": "r²SCAN", "program": "Our DFT code and BoltzTraP2 26.3.1", "known_error": "In our tests on 28 metals, its plasma frequencies missed the measured ones by 13% in the median and were mostly too high, most of all in the magnets Fe and FeSn, at 1.7 and 2.6 times the measured."}, "notes": ["BoltzTraP2 interpolated the bands from 264 irreducible k-points. The sums over the Fermi surface are at 300 K, without spin–orbit coupling. The plasma frequency is Drude's, unscreened. All electrons are taken to have one mean free path λ, which isn't calculated. Correlations that make electrons heavier are left out.", "The remaining notes are on the crystal's structure and ground state.", "Sm is calculated as trivalent, with its 4f electrons held in the core, so their moment and levels are left out. Its PAW file is pslibrary's, regenerated with an added f projector that was set by agreement with VASP.", "The ground state's values with spin–orbit coupling are our DFT code's without it, plus the changes that VASP finds in r²SCAN, since our DFT code can't add it with our PAW files that hold 4f electrons in the core."], "caution": "The crystal's structure or ground state is in some doubt; see the notes after the results.", "values": {"plasma_frequency_eV": 4.46, "rms_fermi_velocity_1e5_m_per_s": 5.57, "resistivity_times_mean_free_path_1e-16_ohm_m2": 16.4, "lowest_plasma_frequency_eV": 3.84, "highest_plasma_frequency_eV": 5.5, "resistivity_times_mean_free_path_along_best_axis_1e-16_ohm_m2": 11.8, "resistivity_times_mean_free_path_along_worst_axis_1e-16_ohm_m2": 20.4}, "structure": {"cell": {"a": 4.084, "c": 10.049}, "sites": [["Sm", "2a", 0, 0, 0], ["Ir", "4d", 0, 0.5, 0.25], ["Si", "4e", 0, 0, 0.3759]], "relaxed_in": "r²SCAN", "starting_structure": "a calculated one from the Materials Project"}, "ground_state": {"method": "r²SCAN", "program": "our DFT code", "energy_above_hull_meV_per_atom": 0, "magnetic_order_without_4f_moments": "none"}, "notes_on_the_results": {"notes": ["The plasma frequency is 3.84 eV in the ab plane and 5.50 along c, with a root mean square of 4.46.", "The resistivity times λ is 20.4 × 10⁻¹⁶ Ω m² in the ab plane and 11.8 along c, with a harmonic mean of 16.4.", "The remaining notes are on the crystal's structure and ground state.", "Learned potentials relaxed some other structures of this formula and put them higher, and DFT didn't calculate them, so one may still be lower."]}, "run_times": {"this_property": ["Our DFT code, r²SCAN single point with band energies, 3 runs (5 atoms, 512 k-points): from 8 s (bands at 89 k-points) to 12 s (bands at 320 k-points) on 4 vCPUs (AMD EPYC), summing to 32 s.", "BoltzTraP2, band interpolation and Boltzmann transport, 2 runs (5 atoms): 6 s (3 bands, 264 irreducible k-points) and 7 s (5 bands, 89 irreducible k-points) on 4 vCPUs (AMD EPYC).", "Together these used 3.0 vCPU-minutes."]}}